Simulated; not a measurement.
{"formula": "MoTeS", "space_group": "R3m", "property": "electric field gradients and quadrupole couplings", "method": {"name": "r²SCAN+rVV10", "program": "dft", "known_error": "In our tests on 74 crystals, 83 quadrupole couplings of various elements lay typically 10% from the measured ones, and within 25% four times in five, though small ones can be far off."}, "notes": ["The gradients are for atoms at rest. Vzz is the tensor's principal value of largest size. A coupling is the size of eQVzz/h, for the isotope's tabulated quadrupole moment Q (Stone, IAEA, INDC(NDS)-0833, 2021).", "Spin–orbit coupling is left out, which can move the gradients at and beside Te. In our tests it moved some heavy elements' by next to nothing, and Bi's in Bi₂Se₃ by over half.", "The remaining notes are on the crystal's structure and ground state.", "Without spin–orbit coupling, a narrow gap in r²SCAN+rVV10 of a compound of Sb, Te, Hg or Tl can be too wide as well as too narrow."], "structure": {"cell": {"a": 3.355, "c": 19.643}, "sites": [["Mo", "3a", 0, 0, 0], ["Te", "3a", 0, 0, 0.4298], ["S", "3a", 0, 0, 0.2588]], "relaxed_in": "r²SCAN+rVV10", "starting_structure": "a calculated one from the Open Quantum Materials Database"}, "values": {"sites": {"Mo": {"Vzz_1e21_V_per_m2": -5.88, "asymmetry": 0.0, "isotope": "95Mo", "quadrupole_coupling_size_MHz": 3.13, "highest_NQR_line_MHz": 0.938}, "Te": {"Vzz_1e21_V_per_m2": -22.0, "asymmetry": 0.0}, "S": {"Vzz_1e21_V_per_m2": -4.85, "asymmetry": 0.0, "Vzz_axis": "along c", "isotope": "33S", "quadrupole_coupling_size_MHz": 8.14, "highest_NQR_line_MHz": 4.07}}}, "ground_state": {"method": "r²SCAN+rVV10", "program": "dft", "energy_above_hull_meV_per_atom": 56, "magnetic_order": "none"}, "notes_on_the_results": {"notes": ["By Löwdin's projections, S's p orbital along the axis of Vzz holds 1.57 electrons, and the two across it 1.42 each on average. These counts move charge from anions to cations, so they compare only between sites with like neighbours, and to about 0.03 electron. In our tests an imbalance of under 0.2 electron followed the gradient poorly."]}, "run_times": {"this_property": ["r²SCAN+rVV10 single point with electric field gradients (3 atoms, 722 k-points): 10 s on 4 vCPUs (AMD EPYC).", "r²SCAN+rVV10 single point (3 atoms, 722 k-points): 12 s on 4 vCPUs (AMD EPYC).", "Together these used 88 vCPU-seconds."]}}